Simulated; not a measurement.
{"property": "core-level binding energies and their shifts (XPS)", "surface": "Ru(0001), with a quarter layer of O in hcp hollows (2×2)", "species": "HF (hydrogen fluoride), adsorbed whole. Its F is bonded to 1 Ru of the surface. It donates 1 hydrogen bond.", "structure_from": "r²SCAN+rVV10 in our DFT code relaxed it, after a search with a learned potential. It's the lowest structure found in which the adsorbate stays whole, and its reactions, which may lead lower, weren't searched for. In that functional it lies at -0.55 eV from the clean slab and the free adsorbate.", "series": ["Core levels after adsorption of the hydrides of C, N, O and F on Ru(0001), with a quarter layer of O in hcp hollows (2×2), changing the element", "Core levels after adsorption of the hydrogen halides on Ru(0001), with a quarter layer of O in hcp hollows (2×2), changing the halogen", "Core levels after adsorption of fluorinating gases on Ru(0001), with a quarter layer of O in hcp hollows (2×2), changing the gas", "Core levels after adsorption of HF on metals with adsorbed O, changing the metal, with its usual cover of O", "Core levels after adsorption of HF on the metals, nitrides and oxides that meet in selective deposition, changing the surface", "Core levels after adsorption of HF on Ru(0001), changing how the surface is ended"], "slab": "The slab was cut from the bulk crystal, with 4 atomic layers. The lowest 2 are held at the bulk's places. Here its cell has 64 Ru, 4 O, F and H in all, on 1.01 nm², which makes 0.99 of the added species per nm².", "definition": "A binding energy is the energy that takes one electron out of that atom's core shell, with the other electrons relaxed and the nuclei held, as in the main line of an X-ray photoelectron spectrum (XPS). It counts from the Fermi level. For a shift from a gas, the clean face's work function is added. A shift is this line less the other, so that a positive one is a higher binding energy. Its initial-state part is the change in the depth of the shell's Kohn–Sham level without a hole, and its final-state part is the rest, which is negative where the hole is better screened. Satellites, multiplets and vibrations are left out.", "method": "Plane-wave PAW DFT in VASP 6.6.1, in r²SCAN, RPBE and PBEsol, all on that one structure, with a cutoff of 450 eV, real-space projectors, Gaussian smearing of 0.15 eV, a shifted 3×3 mesh, and the Coulomb kernel cut off across the vacuum. The PAW files are Ru, O, F and H. Each energy is the difference of two self-consistent total energies, with and without the hole (ΔSCF). The hole is spherical and has no spin, and the rest of the core is frozen. The runs have no spin. The electron goes to the Fermi level. Our own classical correction, for a charge and its mirror image with the calculated dipole, takes out the repulsion of the hole's periodic images. Charges are Bader's, from critic2, and count the hole's own. They're only a rough guide to a shift, since a hole makes its atom's basin swell, and the border between two atoms of one element moves easily. So a species' gain of Bader electrons overstates what the hole draws from the slab, most of all where its atom is bonded to the surface. A bond here is a distance within about 0.4 Å of the sum of two covalent radii.", "scale": "The calculation gives only differences, so each functional is made to match one measured line of each element, which no shift depends on: F 1s at 694.31 eV in HF gas (as given by Beach, 1985); Ru 3d5/2 at 280 eV from the Fermi level in ruthenium (as given by the X-Ray Data Booklet).", "known_errors": "Our lab check was on faces of metals, clean and with atoms or small molecules. r²SCAN missed 19 measured shifts of the substrate's own top atoms by 0.07 eV on average, or 20% of their mean size (RPBE by 0.06 eV and PBEsol by 0.06 eV), and by 0.1 at most, and had the right sign in 15 of the 15 of 0.2 eV or more. It missed 34 binding energies by 0.20 eV on average, or 0.05% (RPBE by 0.26 eV and PBEsol by 0.27 eV), and by 0.7 at most. In a change of those from one species or surface to another it missed by 0.29 eV, or 23% of the changes' mean size. That met our own marks. It had no case like this one, with such a species on this sort of substrate, so these values' errors may be larger. On the molecules by which we chose the PAW files, r²SCAN's shifts differed on average from those of all-electron PySCF, whose whole core relaxes, by 0.03 eV for F (3%; 8 molecules; 0.01 eV in the final-state part alone) and 0.34 eV for Ru (5%; 3 molecules; 0.07 eV in the final-state part alone). In tests on Al, Cu or Ru, a line moved by 0.02 eV on average and 0.07 at most with the holes twice as far apart, at the same coverage (6 holes, in PBEsol); by 0.01 eV on average and 0.02 at most with a finer k-mesh (6 holes, in PBEsol); by 0.04 eV on average and 0.14 at most with a cutoff of 600 eV and exact projectors (6 holes, in r²SCAN). At the top of a tall species the holes' distance moved one by 0.11 eV. No thicker slab of a metal was tested. No shift of a surface species from a free molecule was checked against measurements, and such a one also has the error of the face's vacuum level. The lines are for this coverage, and include the field of the species in the other cells. In three PBEsol tests outside metals, a quarter of the coverage moved a line by 0.14 to 0.37 eV, or 14 to 27% of the species' change to the vacuum level. A line also depends on its structure: bonds 0.02 Å shorter moved one molecule's Hf 4f by 0.22 eV.", "substrate": {"about": "Its own lines are of a hole in a supercell of 96 atoms of the bulk crystal, at the slab's calculated lattice. The scales' crystals have lattices of their own, so even a pure metal's line can differ a little from the one that sets its scale.", "binding_energy_eV": {"Ru 3d5/2": {"r²SCAN": 279.99, "RPBE": 280.0, "PBEsol": 279.99}}, "clean_face's_work_function_eV": {"r²SCAN": 5.21, "RPBE": 5.02, "PBEsol": 5.3}, "work_function_with_the_species_in_r²SCAN_eV": 5.16}, "lines": [{"line": "F 1s", "atom": "F1", "which_is": "F in HF, bonded to H, and to Ru of the surface", "atoms_like_it_with_itself": 1, "bond_lengths_ang": {"H": [0.95], "surface Ru": [2.4]}, "hydrogen_bonds": ["donated to O, 1.83 Å from the H"], "height_over_the_clean_face's_outermost_heavy_atom_ang": 1.1, "binding_energy_eV": {"r²SCAN": 686.45, "RPBE": 686.36, "PBEsol": 686.26}, "shifts": [{"from": "free HF's F bonded to H", "eV": {"r²SCAN": -2.65, "RPBE": -2.93, "PBEsol": -2.75}, "initial-state_part_in_r²SCAN_eV": 1.27, "final-state_part_in_r²SCAN_eV": -3.92}], "in_r²SCAN": {"bader_charge_without_and_with_the_hole_e": [-0.78, null], "species'_gain_of_bader_electrons_with_the_hole": 0.27, "correction_for_the_hole's_images_already_included_eV": -0.04}}, {"line": "Ru 3d5/2", "atom": "Ru2", "which_is": "surface Ru bonded to 9 Ru, and to F of the species", "atoms_like_it_with_itself": 1, "bond_lengths_ang": {"Ru": "2.57 to 2.72", "species F": [2.4]}, "height_over_the_clean_face's_outermost_heavy_atom_ang": -1.2, "binding_energy_eV": {"r²SCAN": 279.6, "RPBE": 279.61, "PBEsol": 279.65}, "shifts": [{"from": "the substrate's own line", "eV": {"r²SCAN": -0.4, "RPBE": -0.38, "PBEsol": -0.35}, "initial-state_part_in_r²SCAN_eV": -0.35, "final-state_part_in_r²SCAN_eV": -0.05}], "in_r²SCAN": {"bader_charge_without_and_with_the_hole_e": [0.11, -0.18], "correction_for_the_hole's_images_already_included_eV": 0.0}}], "agreement_of_the_functionals": {"shifts_whose_sign_they_agree_on": 2, "shifts_whose_sign_they_disagree_on": 0, "their_mean_span": "0.16 eV, or 11% of the shifts' mean size"}, "clean_face's_top_atoms'_binding_energies_in_r²SCAN_eV": ["Ru bonded to O and 9 Ru, 1.1 Å deep: 280.10", "Ru bonded to 9 Ru, 1.2 Å deep: 279.49", "Ru bonded to 12 Ru, 3.2 Å deep: 280.20"], "structure": {"about": "In Å, with z along the outward normal. The atoms with lines are numbered, and the rest of the species and the slab's nearest atoms follow.", "cell_ang": [[10.788, 0.0, 0.0], [-5.394, 9.343, 0.0], [0.0, 0.0, 19.0]], "atoms": ["F1 0.00 0.00 0.00", "Ru2 0.00 -0.53 -2.34", "H 0.00 0.95 -0.08", "O 0.01 2.48 -1.08", "Ru 0.01 -2.13 -4.35", "Ru -1.37 0.24 -4.37", "Ru 1.38 0.23 -4.36", "Ru -1.43 1.75 -2.30", "Ru 1.45 1.74 -2.29", "Ru -2.71 -0.46 -2.28", "Ru 2.71 -0.46 -2.28", "Ru -1.26 -2.94 -2.27", "Ru 1.28 -2.93 -2.27", "O -2.69 -2.11 -1.15", "O 2.71 -2.11 -1.15"]}, "run_times": ["the ground state of a slab in VASP, in PBEsol and then RPBE and then r²SCAN (70 atoms): 1,361 s on 16 vCPUs (AMD EPYC).", "a core hole of a slab in VASP, in PBEsol and then RPBE and then r²SCAN, 2 runs (70 atoms): 1,181 to 1,778 s each on 16 vCPUs (AMD EPYC, Intel Xeon)."]}